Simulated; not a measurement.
{"formula": "HfTe2", "space_group": "P-3m1", "property": "sound speeds, the Debye temperature, and rough estimates of the thermal conductivity", "method": {"name": "Christoffel's equation for sound, starting from the crystal as relaxed in optB86b-vdW", "program": "VASP 6.6.1", "run_in": "optB86b-vdW", "by_quantity": ["Debye temperature, longitudinal speed of sound, transverse speed of sound: optB86b-vdW, from the elastic constants"], "in_general": "The elastic constants, from strained cells in the ground state's own method, give the speeds and the Debye temperature. Cahill's model gives the conductivity of a glass, and Slack's formula a rough one for the crystal, with no scattering calculated and the anharmonicity guessed from Poisson's ratio. In our test on 51 measured crystals, with r²SCAN's elastic constants, Slack's was typically off by a factor of 2.6, either way. The ground state's own program gives the stresses. Our own scripts fit the elastic constants to them, and apply the published formulas."}, "values": {"longitudinal_sound_speed_of_a_polycrystal_in_km/s": 2.66, "shear_sound_speed_of_a_polycrystal_in_km/s": 1.63, "Debye_mean_of_the_sound_speeds_in_km/s": 1.76, "highest_sound_speed_in_any_direction_in_km/s": 3.09, "lowest_sound_speed_in_any_direction_in_km/s": 1.35, "acoustic_impedance_of_a_polycrystal_in_MRayl": 21.4, "Debye_temperature_from_the_elastic_constants_in_K": 169, "least_lattice_thermal_conductivity_at_300_K_by_Cahill's_model_in_W/(m_K)": 0.34, "lattice_thermal_conductivity_at_300_K_by_Slack's_formula_in_W/(m_K)": null}, "structure": {"cell": {"a": 3.926, "c": 6.695}, "sites": [["Hf", "1a", 0, 0, 0], ["Te", "2d", "1/3", "2/3", 0.266]], "relaxed_in": "optB86b-vdW", "starting_structure": "a calculated one from the Materials Project"}, "notes_on_the_results": {"notes": ["Sound, from the elastic constants by VASP's optB86b-vdW: in a polycrystal 2.66 km/s lengthwise and 1.63 in shear, from a bulk modulus of 28.4 GPa, a shear modulus of 21.4 GPa and a density of 8.06 g/cm³. Its acoustic impedance is 21.4 MRayl.", "The three waves' speeds in km/s are 3.05, 2.01 and 1.35 along a; 2.23, 1.44 and 1.44 along c. Over all directions they range from 1.35 to 3.09.", "Debye temperature: 169 K, from a mean speed of 1.76 km/s, which is over the single crystal's directions and weights the slowest waves most.", "Cahill's model gives 0.34 W/(m K) at 300 K for the conductivity that its lattice would have as a glass, which is roughly the least that it could have.", "In optB86b-vdW it is a metal, whose electrons carry and scatter heat, so Slack's estimate is left out."]}, "run_times": {"this_calculation": ["The learned potential PET-OMat, finite-difference Hessian to precondition DFT's relaxation, 4 runs (3 atoms): 8 to 9 s each on 4 vCPUs (AMD EPYC), summing to 33 s.", "VASP, optB86b-vdW relaxation in a fixed cell for the elastic constants, 4 runs (3 atoms, 3,971 k-points): from 7.3 min (2 steps) to 12 min (3 steps) on 16 vCPUs, summing to 38 min.", "Together these used 10 vCPU-hours."]}}